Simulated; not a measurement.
{"film": "amorphous Ga–Zn oxide (Ga:Zn = 1:2)", "defect": "one added H", "method": "Plane-wave PAW DFT in VASP 6.6.1, with the potentials In_d, Ga_d_GW, Zn, O and H, at 450 eV, in a periodic amorphous cell of about 72 metal atoms, made self-consistent at the one k-point (¼, ¼, ¼). Each run begins with a rough one in PBEsol, which in a charged cell gives a BRMIX warning, as it starts from neutral atoms. Every run is a single point at a structure that r²SCAN relaxed in our DFT code, in a cell that a learned potential had quenched. A defect's structure is a minimum from a search about one site. It needn't be the lowest there, nor its charge the stable one. The cell has one defect for about 100 O, and a uniform background cancels any charge. Its O are matched to the perfect film's by the least movement, which also names any vacant site, and a distance from the defect is from the nearest of that site and its H. r²SCAN and LAK are meta-GGAs, and HSE06 is a screened hybrid. A shift is a core electron's binding energy, as XPS sees it, less its element's mean in the perfect cell. An initial-state shift has no hole, and is that of the depth of r²SCAN's 1s level, for the metals too. A shift with the hole comes from the cost in total energy of taking an electron from one atom's O 1s, In 3d, Ga 2p or Zn 2p shell and out of the cell, while the valence electrons relax, without spin, and the atoms and the other core electrons are held. That cost less the 1s level's depth is set against its mean over eight O, or two atoms of that metal, drawn at random from the perfect cell, and the difference is added to the initial-state shift. A defect's cell is aligned with the perfect one on the levels of the half of the atoms that lie furthest from the defect. The atoms described are any hydroxyl's O, the nearest metal to any H on metal and, where electrons are trapped, the nearby metal or pair of metals whose spheres gain most s electrons in r²SCAN. Beside an H, those must also match the metals that hold the electrons in our DFT code. If that leaves no O or no metal, the most changed one is added, which is that within 4 Å whose 1s level the defect moves most, up or down. In, Ga and Zn count as bonded to O within 2.65, 2.35 and 2.5 Å, and to H within 2.45, 2.2 and 2.25, and H to O within 1.3.", "film's_making": "The film is modelled by 7 cubic, periodic and stoichiometric cells of 156 atoms, with no surface and no hydrogen of their own. A learned potential cooled each from a melt, at 30 K/ps from 1,900 to 700 K, at no pressure. Most compositions were cooled more slowly, but those like this one then tend to crystallise. 1 more of this film's cells was dropped for beginning to crystallise. r²SCAN relaxed the cells to zero pressure, though a cube keeps a shear stress of about 1 GPa, and aged them: it put a vacancy (neutral, and +2) or a proton at each O, or a hydride beside each metal atom, relaxed, undid that and relaxed again, and kept any form that was over 0.04 eV lower with no O–O or metal–metal bond. A wider search can still find lower ones. A sputtered or ALD film isn't made so, and its structure may differ.", "known_errors": "An initial-state shift can have the wrong sign beside a defect: in our first 450 or so defects, r²SCAN's hole added 0.4 to 1.0 eV at a hydroxyl, and took 0.3 to 1.0 eV from a metal with trapped electrons, 0.2 ± 0.1 from a hydride's metal and 0.1 ± 0.2 from an O beside a vacancy. Beside a charged defect that was alone, with no free carriers, the shifts would be roughly 0.2 eV higher for each positive charge and lower for each negative one, which can be 100% of them, and that isn't added. The few drawn atoms leave the zero of the shifts with a hole unsure by about 0.04 eV, or 8% of a shift of 0.5 eV. In five defects' cells, a cutoff of 600 eV or four k-points moved r²SCAN's shifts by at most 0.01 eV, or 2% of their mean size. Between gases, such shifts were within about 5% of those of PySCF with all electrons, though each metal had only two or three gases. No larger cell was tried, and no second code has repeated a film.", "lab_check": "Against hydroxyls' measured O 1s shifts in eight crystalline hydroxides and oxyhydroxides, r²SCAN's were 14% (0.16 eV) off on average, mostly too small, which passes our bar of 25%. LAK's and HSE06's were 12% off. In amorphous InGaZnO₄, ZnGa₂O₄ and ZnAl₂O₄, seven separations of O 1s from a metal's line, less the same in that metal's own oxide, were 92% (0.23 eV) off in r²SCAN, which misses that bar, though the sources themselves scatter by 0.1 to 0.3 eV. The shifts of metal–metal bonds in GaSe and InSe had the right sign and were 33% too small, but are too few for a test. No shift at a vacancy or a hydride was checked.", "series": "XPS shifts: added H atoms in amorphous Ga–Zn oxide (Ga:Zn = 1:2)", "cell": {"name": "cell 1, site 117", "atoms_with_no_defect": "Ga24 Zn48 O84", "side_Å": 12.56, "film's_density_g/cm³": 5.14}, "charge": "−1", "hydrogen_is": "a hydroxyl", "atoms_within_4_Å_of_the_defect_or_described_below,_by_their_numbers_in_this_cell,_xyz_in_Å": "H 156: 0.00 0.00 0.00; O 99: -0.55 -0.81 -0.25; O 88: 0.85 1.15 0.68; Zn 33: 1.49 -0.72 1.69; Ga 16: 0.10 -1.50 -1.83; Zn 45: -1.62 -1.16 1.36; O 117: 0.71 0.10 -2.52; Zn 55: -0.59 1.50 -2.17; Zn 51: -0.56 2.31 1.31; O 106: -1.97 0.72 1.83; O 134: -0.17 -1.07 2.72; O 94: 2.75 -1.03 0.26; Ga 9: 1.86 2.37 -0.24; O 74: 1.26 -2.89 -1.52; O 83: -1.39 -2.19 -2.68; Ga 7: -3.20 1.71 0.89; O 85: 2.17 2.33 -2.12; Zn 67: -1.07 0.58 3.65; O 112: -3.00 -2.41 0.54; O 125: -2.23 3.23 0.56; O 89: -2.26 0.75 -3.19; Zn 70: -1.75 3.43 -1.45", "about_this_form": ["Its H is bonded as at charge +1, and metals nearby trap the two further electrons. Except in Ga-rich films with no In, such forms nearly always lie over their site's form at +1 in HSE06, even with the Fermi level at the conduction edge."], "atoms": [{"line": "O 1s of atom 99", "is": "a hydroxyl's O", "neighbours_(and_how_many_O_each_metal_has)": "Ga at 1.85 Å (4 O), Zn at 1.97 Å (4 O); H at 1.010 Å", "from_the_defect_Å": 1.01, "in_the_perfect_film": "Ga at 1.88 Å (4 O), Zn at 1.92 Å (4 O), Zn at 2.05 Å (4 O), Zn at 2.18 Å (5 O)", "moved_from_there_Å": 0.81, "initial-state_shift_in_r²SCAN_eV": 0.18, "of_which_the_change_from_the_perfect_film_eV": 0.5, "shift_with_the_hole_eV": {"r²SCAN": 0.75, "LAK": 0.87, "HSE06": 0.74}}, {"line": "Zn 2p of atom 55", "is": "a metal with a share of the trapped electrons", "neighbours": "O at 1.94 and 2.09 Å; nearest metal Zn at 2.36 Å", "from_the_defect_Å": 2.7, "in_the_perfect_film": "O at 1.87, 1.97, 2.00 and 2.05 Å; nearest metal Ga at 2.65 Å", "moved_from_there_Å": 0.9, "s_electrons_gained_in_r²SCAN": 0.16, "initial-state_shift_in_r²SCAN_eV": 0.93, "of_which_the_change_from_the_perfect_film_eV": 0.72, "shift_with_the_hole_eV": {"r²SCAN": 0.2, "LAK": 0.2, "HSE06": 0.11}}, {"line": "Zn 2p of atom 70", "is": "a metal with a share of the trapped electrons", "neighbours": "O at 1.96, 2.07 and 2.13 Å; nearest metal Zn at 2.36 Å", "from_the_defect_Å": 4.11, "in_the_perfect_film": "O at 1.88, 1.95, 1.99 and 2.01 Å; nearest metal Zn at 2.77 Å", "moved_from_there_Å": 1.13, "s_electrons_gained_in_r²SCAN": 0.08, "initial-state_shift_in_r²SCAN_eV": 0.53, "of_which_the_change_from_the_perfect_film_eV": 0.38, "shift_with_the_hole_eV": {"r²SCAN": -0.14, "LAK": -0.17, "HSE06": -0.24}}], "other_atoms_within_4_Å": {"columns": "the atom (and its neighbours), its distance from the defect in Å, its initial-state shift in r²SCAN, and the change in that from the perfect film, in eV", "rows": ["O 88 (GaZn2) 1.58 -0.32 -0.14", "Zn 33 (4 O) 2.37 -0.03 -0.26", "Ga 16 (4 O) 2.37 0.01 0.12", "Zn 45 (4 O) 2.42 0.10 0.09", "O 117 (Ga2Zn) 2.62 0.09 0.39", "Zn 51 (5 O) 2.71 -0.10 -0.10", "O 106 (GaZn3) 2.78 -0.29 -0.23", "O 134 (Zn4) 2.93 -0.26 -0.19", "O 94 (Zn3) 2.95 -0.73 -0.20", "Ga 9 (4 O) 3.02 0.06 0.10", "O 74 (Ga2Zn) 3.50 0.23 -0.05", "O 83 (GaZn3) 3.73 0.14 0.28", "Ga 7 (4 O) 3.74 -0.32 -0.20", "O 85 (Ga3) 3.83 0.22 0.24", "Zn 67 (4 O) 3.85 0.00 -0.14", "O 112 (Ga2Zn2) 3.89 0.86 0.36", "O 125 (GaZn3) 3.96 0.04 -0.36", "O 89 (GaZn3) 3.98 0.00 -0.67"]}, "initial-state_shifts_in_r²SCAN_of_the_cell's_83_O_other_than_a_hydroxyl's": {"mean_change_from_the_perfect_film_of_the_11_within_4_Å_eV": -0.05, "greatest_eV": {"here": 1.04, "at_the_same_sites_in_the_perfect_film": 1.04}, "number_over_+0.8_eV": {"here": 2, "at_the_same_sites_in_the_perfect_film": 3}}, "rough_addition_to_the_shifts_beside_the_defect_if_it_were_alone,_with_no_background_or_free_carriers,_as_a_point_charge_in_the_film's_calculated_static_permittivity_eV": -0.26, "mean_seconds_for_one_hole_on_16_vCPUs,_with_the_last_two_starting_from_r²SCAN's_orbitals": {"the start in PBEsol": 191, "r²SCAN": 246, "LAK": 248, "HSE06": 2006}, "run_times": ["r²SCAN ground state, with core levels and field gradients, in VASP, 2 runs (156 to 157 atoms): 372 to 458 s each on 16 vCPUs (AMD EPYC).", "single points with a core hole in r²SCAN, then LAK, then HSE06, in VASP, 3 runs (157 atoms): 2,249 to 3,097 s each on 16 vCPUs (AMD EPYC, Intel Xeon).", "LAK ground state, with core levels and field gradients, in VASP (157 atoms): 470 s on 16 vCPUs (Intel Xeon).", "HSE06 ground state, with core levels and field gradients, in VASP (157 atoms): 3,420 s on 16 vCPUs (AMD EPYC)."]}